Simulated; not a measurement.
{"fragment": "CH3CH(CH3)O", "formula": "C3H7O", "face": "Ni(111)", "about": "Part of a network of reactions for the thermal atomic layer deposition of Ni on itself. The slab was cut from the crystal at rev-vdW-DF2's lattice (a = 3.497 Å), and is 6.1 Å thick, with its lowest 50% of atoms held. It's a magnet in rev-vdW-DF2, with up to 0.7 μB on an atom, and the learned potentials that proposed its structures take no spin. In rev-vdW-DF2's tests of this slab with Cl, CO and an adatom, a finer k-mesh than the energies' moved an energy of adsorption by up to 0.01 eV (0.8%), a wider cell (where the site was the same) by 0.007 eV (0.4%), and more held layers by 0.01 eV (0.6%), where the percentages are of those energies' mean size. r²SCAN+rVV10 makes the clean slab a stronger magnet than rev-vdW-DF2 does (0.81 μB an atom against 0.65), and can stand apart on it: counted from CH₄ and H₂, it puts a C atom 0.48 eV higher, against at most 0.13 on the pure metals without spin.", "method": "Plane-wave PAW DFT. rev-vdW-DF2 made the structures and vibrations, from starts that learned potentials proposed, and r²SCAN+rVV10, optB88-vdW and RPBE are single points on those structures. optB88-vdW is close kin to rev-vdW-DF2, so their agreement shows little, and RPBE has no dispersion, so it binds large fragments too weakly. A star marks what is adsorbed. Each fragment is alone in its cell on a clean face, where a film that grows is crowded and rough. Energies are electronic, with no zero-point energy unless they say so. The slab is Ni64, with its lowest 32 atoms held, in a cell of 0.85 nm² by 22.5 Å, with a dipole correction. Its k-mesh is 2×2 shifted for structures and 3×3 shifted for energies, which are extrapolated from a Gaussian smearing of 0.2 eV. Each energy had a search for lower electronic states. rev-vdW-DF2's also tested for a magnet, and the other methods have spin only where it found one. Free molecules and solids were relaxed in rev-vdW-DF2 too, in cells and meshes of their own, and each method has one cutoff for them and the slab. Atoms count as bonded within 1.22 times the sum of their covalent radii plus 0.1 Å, and hollows of different stacking aren't told apart. Wavenumbers are with the slab held still, so by the reduced mass the stretch of a bond to one of its atoms is too low, by up to about half where that atom is much the lighter.", "search": "The learned potential PET-MAD relaxed 112 starts, which were made by docking it at random sites. It then tried 64 changes to the lowest. Another learned potential relaxed 144 more starts. DFT relaxed 5 of the proposed structures.", "known_errors": ["Against 9 binding energies of H, O and small molecules on Ru, Rh and Ir, derived from measurements, the mean absolute error was 0.33 eV (29% of the mean size) in rev-vdW-DF2, 0.49 (43%) in r²SCAN+rVV10, 0.33 (29%) in optB88-vdW and 0.29 (25%) in RPBE. In rev-vdW-DF2, all of them were too strong. RPBE's error is mostly that of NH₃ and two alkanes, which it binds too weakly or not at all. In rev-vdW-DF2, 7 differences between them of over 0.2 eV (0.61 on average) were 25% off, and 100% had the right sign. So rev-vdW-DF2 missed our pass mark (0.2 eV and 25%, with differences under 50% off and 85% right in sign). Trends between faces are barely tested. No measured case had a halogen, a precursor or a large ligand, or was on Mo or a compound.", "A random 75 early fragments were searched again, about three times as hard and from another seed. In rev-vdW-DF2 that found a state over 0.1 eV lower (3% of a mean formation energy) in 6 of them, by at most 0.8 eV. The larger ones among them had had about 50 to 65 starts on PET-MAD, where later ones have 112."], "first_starts_that_became_something_else_on_PET-MAD": {"CH3CHO* + CH3*": 4, "CH3C(CH3)O* + H*": 1}, "formation_energy_eV": {"reaction": "3 CH4(g) + H2O(g) → CH3CH(CH3)O* + 3.5 H2(g)", "rev-vdW-DF2": 1.27, "r²SCAN+rVV10": 1.14, "optB88-vdW": 1.15, "RPBE": 2.74, "range": "1.60 eV, 102% of their mean size (0.13 eV without RPBE)", "signs": "agree"}, "in_rev-vdW-DF2": {"bonded": "O to 3 Ni", "bonds_to_the_slab_Å": {"O11–Ni(s)": [1.95, 1.95, 1.95]}, "own_bonds_Å": {"C1–C5": 1.52, "C5–C7": 1.52, "C5–O11": 1.46}, "bader_charge_e": -0.49, "bader_charges_e": {"C1": 0.02, "C5": 0.44, "C7": 0.02, "O11": -1.02}, "work_function_eV": {"clean": 5.33, "with_it": 4.45}, "d_band_centre_of_the_bonded_atoms_when_clean_eV": -1.46, "moment_of_the_cell_μB": {"clean": 41.45, "with_it": 41.61}, "largest_move_of_a_slab_atom_Å": 0.08, "wavenumbers_cm-1": "48 63 79 196 215 226 245 319 389 494 520 797 888 906 916 1071 1120 1148 1293 1312 1346 1361 1421 1422 1433 1446 2920 2927 2932 2995 2999 3009 3015", "poses_and_their_eV_above_it_on_the_structures_mesh": [["O to 3 Ni", 0.0], ["O to 3 Ni", 0.12]], "structure_Å": "C1 0.00 0.00 3.28; H2 0.00 -1.02 2.87; H3 0.01 -0.06 4.37; H4 -0.92 0.51 2.96; C5 1.22 0.77 2.79; H6 2.14 0.24 3.07; C7 1.26 2.20 3.28; H8 2.14 2.72 2.87; H9 0.35 2.74 2.96; H10 1.31 2.23 4.37; O11 1.21 0.77 1.32; Ni(s) 1.22 -0.72 0.06; Ni(s) -0.07 1.51 0.06; Ni(s) 2.50 1.51 0.06"}, "run_times": ["a search for a fragment's poses with the learned potential PET-MAD (75 atoms): 724 s on 16 vCPUs (Intel Xeon).", "relaxations with a learned potential, and not DFT (75 atoms): 28 s on one shared H100.", "rev-vdW-DF2 relaxation of a slab, 6 runs (64 to 75 atoms): 78 to 352 s each on 16 vCPUs (AMD EPYC, Intel Xeon).", "rev-vdW-DF2 single point on a slab, with a search for lower electronic states, 3 runs (64 to 75 atoms): 145 to 458 s each on 16 vCPUs (AMD EPYC, Intel Xeon).", "r²SCAN+rVV10 single point on a slab, with a search for lower electronic states, 2 runs (64 to 75 atoms): 389 to 550 s each on 16 vCPUs (AMD EPYC, Intel Xeon).", "optB88-vdW single point on a slab, with a search for lower electronic states, 2 runs (64 to 75 atoms): 158 to 536 s each on 16 vCPUs (AMD EPYC, Intel Xeon).", "RPBE single point on a slab, with a search for lower electronic states, 2 runs (64 to 75 atoms): 316 to 455 s each on 16 vCPUs (Intel Xeon).", "rev-vdW-DF2 force constants of an adsorbate by finite differences in the DFT code, 2 runs (75 atoms): 670 to 1,880 s each on 16 vCPUs (AMD EPYC, Intel Xeon)."]}